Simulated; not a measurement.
{"formula": "Ag2SnSe2S", "space_group": "Cmc2_1", "property": "point defect", "of": {"defect": "S vacancy"}, "method": {"name": "r²SCAN+rVV10 supercell at one k-point, searched from several starting structures in PBEsol, corrected for its size, and set against HSE06's band edges", "program": "VASP 6.6.1, with our DFT code for the band edges and the permittivity, and pydefect 0.10.1 for the correction", "known_error": "Seven anion vacancies' levels were 0.6 eV from measured ones on average; formation energies were 0.5 eV off for Schottky and Frenkel pairs, nearly all in halides, and a like calculation of neutral oxygen vacancies was 0.8 eV off."}, "notes": ["Charges from +2 to −2 were calculated, in a supercell of 48 atoms whose images lie 10.0 Å apart. There, at one mean-value k-point, away from Γ, VASP relaxed twelve defect structures with PBEsol, and then, with r²SCAN+rVV10, the best at each charge that the defect held. A relaxation stops, often at its first step in the second functional, once it is predicted to gain under 4 meV more in the first or 8 meV in the second, and that gain is counted. One that runs out of steps may have up to 50 meV left. The size correction (after Kumagai and Oba) uses a static permittivity of 10.4 to 13.2 by axis, from our DFT code's perturbation theory with r²SCAN. That functional gives this crystal a direct gap of only 0.35 eV, so the permittivity is a rough one, from a coarse k-mesh that avoids the points of high symmetry.", "The remaining notes are on the crystal's structure and ground state.", "r²SCAN+rVV10 puts Cu's and Ag's filled d levels too high, so such a compound's gap is typically 0.6 to 1.1 eV too narrow, and can close."], "caution": "Some of these results are doubtful; see the notes after them.", "values": {"host_band_gap_eV": 0.81, "stable_charges": null, "transition_levels": [{"charges": "0/-1", "above_valence_band_eV": null, "below_conduction_band_eV": null}], "formation_energy_with_fermi_level_at_valence_band_top_eV": {"0": null, "-1": null, "-2": 2.67}, "formation_energy_with_fermi_level_in_mid_gap_eV": null, "growth_for_these_energies": {"favours_the_defect": "most", "chemical_potentials_from_elements_at_0_K_eV": {"S": -0.31}, "in_equilibrium_with": ["the phases into which the crystal would decompose, in its place", "solid SnS₂ from the Materials Project", "solid SnSe₂ from the Materials Project", "solid Ag₈SnSe₆ from the Materials Project", "solid AgSnSe₂ from the Materials Project"]}, "opposite_growth": {"chemical_potentials_from_elements_at_0_K_eV": {"S": -0.16}, "in_equilibrium_with": ["the phases into which the crystal would decompose, in its place", "solid SnS₂ from the Materials Project", "solid SnSe₂ from the Materials Project", "solid Ag₈SnSe₆ from the Materials Project", "solid AgSe₂ (structure by analogy)"], "adds_to_formation_energy_eV": 0.14}, "unpaired_electrons": {"0": 0, "-1": 1}}, "structure": {"cell": {"a": 12.493, "b": 7.324, "c": 6.826}, "sites": [["Ag", "8b", 0.1465, 0.1598, 0], ["Sn", "4a", 0, 0.3315, 0.4779], ["Se", "8b", 0.1699, 0.178, 0.3801], ["S", "4a", 0, 0.3517, 0.8466]], "relaxed_in": "r²SCAN+rVV10", "starting_structure": "a calculated one from the Alexandria database"}, "ground_state": {"method": "r²SCAN+rVV10", "program": "our DFT code", "energy_above_hull_meV_per_atom": 39, "magnetic_order": "none"}, "notes_on_the_results": {"notes": ["Aligned by the mean electrostatic potential, HSE06's valence-band top lies 0.38 eV below r²SCAN+rVV10's, and its conduction-band bottom 0.22 eV above r²SCAN+rVV10's, whose gap is 0.21 eV with the supercell's settings. These values leave out spin–orbit coupling, which hardly changes the ground state's gap. Unless it is said below, a deep level stays put while those edges move, so its depth changes by that edge's shift.", "It isn't clear whether one of its orbitals shifts with a band edge from r²SCAN to HSE06, which leaves its donor level, its acceptor level and its formation energy unsettled.", "At a charge of 0, its 2 nearest Sn (at first 2.49 to 2.52 Å away) move about 0.45 Å inwards, and its 2 nearest Ag (at first 2.53 Å away) move about 0.75 Å outwards. At a charge of −1, with one unpaired electron and 43% of the atoms' spin on two Sn and two Se, its 2 nearest Sn (at first 2.49 to 2.52 Å away) move by 0.3 to 0.5 Å inwards, and its 2 nearest Ag (at first 2.53 Å away) move by 0.5 to 0.8 Å inwards.", "These energies put the crystal 39 meV per atom above its competing phases of other formulas, so it is taken as level with them, which narrows the chemical potentials' range or fixes them.", "The following capture's numbers are only for information, and aren't settled, since the energy of one of its two charges isn't. At a charge of 0 the defect can capture an electron from the conduction-band bottom, which frees 0.45 eV. The atoms then rearrange, by 25.2 amu^½ Å in mass-weighted distance, and give 0.50 eV to phonons, which is more than that, so it gives off no light. Of that relaxation, 0.06 eV is the correction for the cell's size, mostly for the ions' polarisation beyond it. The motion and its forces are only those within the cell. An atom moves by 1.5 Å or more, so that distance is too long if a like site lies nearer. By the forces that set off that motion, the phonons' mean energy is 9 meV, and so the Huang–Rhys factor is 57. The two states' parabolas cross 0.00 eV up, which is the classical barrier to capture without light. Any error in HSE06's gap passes into these energies.", "These numbers aren't settled, and are only for information. The charges that came out stable are 0 and −1. With the Fermi level at the valence-band top, the formation energy came out at 1.49 eV at a charge of 0 and 1.85 eV at −1. Counted from the valence-band top, the runs put the level (0/−1) at 0.36 eV. In mid-gap the formation energy came out at 1.44 eV."]}, "run_times": {"this_property": ["Our DFT code, r²SCAN single point, 2 runs (12 atoms): 26 s (36 k-points) and 39 s (120 k-points) on 4 vCPUs (Intel Xeon).", "Our DFT code, r²SCAN single point with band energies (12 atoms, 72 k-points, bands at 84 k-points): 13 s on 16 vCPUs (AMD EPYC).", "Our DFT code, r²SCAN single point with band energies, 2 runs (12 atoms): 22 s (64 k-points, bands at 4 k-points) and 36 s (72 k-points, bands at 8 k-points) on 4 vCPUs.", "Our DFT code, HSE06 single point with band energies, 2 runs (12 atoms, 60 k-points): 3.0 min (bands at 1 k-point) and 5.2 min (bands at 5 k-points) on 16 vCPUs (AMD EPYC).", "Our DFT code, HSE06 single point (12 atoms, 60 k-points): 1.9 min on 16 vCPUs (AMD EPYC).", "Our DFT code, r²SCAN DFPT permittivity and Born charges with their ground state (12 atoms, 36 k-points): 4.1 min on 16 vCPUs (AMD EPYC).", "Our DFT code, r²SCAN DFPT Γ-point phonons with their ground state (12 atoms, 36 k-points): 16 min on 16 vCPUs (AMD EPYC).", "pydefect, finite-size charge corrections, 13 runs: 2 to 3 s each on 4 vCPUs, summing to 32 s.", "Its runs, timed or not, include those on the perfect crystal, and any on an element, but not those behind its hull of competing phases."]}}